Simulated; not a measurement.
{"formula": "Mo2RuPd", "space_group": "I4/mmm", "property": "optical response and colour of a metal", "method": {"name": "r²SCAN", "program": "dft", "known_error": "In our tests on 21 metals, its reflectance near 633 nm missed the measured one by 4 percentage points in the median, but by 19 to 28 in copper, TiN and AuAl₂, and in an earlier test by 38 in VN."}, "notes": ["The spectrum is that of independent particles, without local fields or spin–orbit coupling. The free electrons' damping isn't calculated, but taken as 0.1 eV. The transitions between bands are smeared by 0.1 eV, and their lifetimes, which would smooth peaks and dips, are left out.", "A reflectance is a flat surface's at normal incidence, and the colour is that of its mirror reflection in daylight. They and ε are means over polarisations. The film is free-standing and has that mean ε, and the sunlight is AM1.5G. The sphere is far smaller than the wavelength, and a value for a range is a mean over photon energy.", "The lowest plasmon is taken as the first energy at which ε₁ rises through zero with an ε₂ under 2, or under 5 if that zero is sharp. The strongest peak of energy loss can lie far higher. Over 8 eV ε₁ often grazes zero, so the plasmon can be many eV wide, and another zero could have counted. Its energy hasn't been tested against measurement."], "values": {"unscreened_plasma_energy_of_free_electrons_eV": 6.96, "least_unscreened_plasma_energy_over_polarisations_eV": 6.14, "polarisation_of_plasmon_and_onset": "across c", "lowest_plasmon_eV": 9.95, "interband_onset_eV": null, "reflectance_percent": {"450 nm": 66, "550 nm": 67, "633 nm": 66, "650 nm": 66}, "permittivity_at_633_nm": {"ε1": -1.9, "ε2": 45}, "interband_ε2": {"0.5 eV": 32, "0.75 eV": 42, "1 eV": 49, "1.25 eV": 50, "1.5 eV": 45, "2 eV": 44, "3 eV": 27, "5 eV": 9.9}, "plasmonic_quality_−ε1/ε2_at_633_nm": 0.04, "colour_CIELAB": {"L*": 85, "a*": 0, "b*": 0, "C*": 0}, "sunlight_absorbed_by_an_opaque_piece_percent": 32, "daylight_through_a_10_nm_film_percent": 9, "width_of_hyperbolic_range_eV": 0.0, "absorption_of_a_small_sphere_in_water_um2_per_um3": {"400 to 700 nm": 7.4, "700 to 1350 nm": 2.9}, "mean_interband_ε2_from_800_to_2500_nm": 45}, "structure": {"cell": {"a": 3.888, "c": 7.782}, "sites": [["Mo", "4d", 0, 0.5, 0.25], ["Ru", "2a", 0, 0, 0], ["Pd", "2b", 0, 0, 0.5]], "relaxed_in": "r²SCAN", "starting_structure": "a calculated one from the Alexandria database"}, "ground_state": {"method": "r²SCAN", "program": "dft", "energy_above_hull_meV_per_atom": 71, "magnetic_order": "none"}, "notes_on_the_results": {"notes": ["The free electrons' plasma energy is 6.96 eV (7.3 across c and 6.1 along c). The plasmon is given for light polarised across c, where the crystal conducts best. That polarisation's ε₁ first rises through zero at 1.59 eV, but with an ε₂ of 43 that is too damped to count as a plasmon. The lowest zero that is sharp, or has little loss, is the plasmon at 9.95 eV.", "Up to 8 eV, the mean ε₂ of the transitions between bands has a local peak of 50 at 1.2 eV. For light polarised across c, the ε₂ of the transitions between bands is already over 1 at 0.3 eV, the lowest energy that is looked at, so no onset is given. A clear window, in which it stays under 1 just above the plasmon, is looked for only where the plasmon lies under 5 eV.", "The absorption of a small sphere of it in water has no strong, clear peak between 0.5 and 5 eV, but rises to 45 μm² per μm³ by 5 eV. The sphere's plasmon needs ε₁ near −3.5 and a small ε₂.", "From 0.86 eV to 1.59 eV, ε₁ is negative for one polarisation and positive for another. But to count as hyperbolic it has to be larger in size than ε₂ in both, and no such range is 0.05 eV wide. Within that stretch it comes nearest at 1.03 eV, where ε is −13 + 55i across c and 12 + 49i along c."]}, "run_times": {"this_property": ["r²SCAN single point with independent-particle optics (4 atoms, 972 k-points, 486-point k-mesh for the optics, 71 bands, k·p interpolation between the k-points): 57 s on 4 vCPUs (Intel Xeon)."]}}